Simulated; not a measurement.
{"formula": "LaY2Al9", "space_group": "R-3m", "property": "electric field gradients and quadrupole couplings", "method": {"name": "r²SCAN", "program": "dft", "known_error": "In our tests on 74 crystals, 83 quadrupole couplings of various elements lay typically 10% from the measured ones, and within 25% four times in five, though small ones can be far off."}, "notes": ["The gradients are for atoms at rest. Vzz is the tensor's principal value of largest size. A coupling is the size of eQVzz/h, for the isotope's tabulated quadrupole moment Q (Stone, IAEA, INDC(NDS)-0833, 2021). A site's number counts its element's sites in the structure's order."], "caution": "Some of these results are doubtful; see the notes after them.", "values": {"sites": {"La": {"Vzz_1e21_V_per_m2": 0.39, "asymmetry": 0.0, "isotope": "139La", "quadrupole_coupling_size_MHz": 1.93, "highest_NQR_line_MHz": 0.414}, "Y": {"Vzz_1e21_V_per_m2": 0.98, "asymmetry": 0.0}, "Al1": {"Vzz_1e21_V_per_m2": 0.41, "asymmetry": 0.0, "Vzz_axis": "along c", "isotope": "27Al", "quadrupole_coupling_size_MHz": 1.46, "highest_NQR_line_MHz": 0.438}, "Al2": {"Vzz_1e21_V_per_m2": -0.79, "asymmetry": 0.0, "Vzz_axis": "along c", "isotope": "27Al", "quadrupole_coupling_size_MHz": 2.79, "highest_NQR_line_MHz": 0.836}, "Al3": {"Vzz_1e21_V_per_m2": 0.75, "asymmetry": 0.68, "Vzz_axis": "at 77° to its shortest bond (to Al)", "isotope": "27Al", "quadrupole_coupling_size_MHz": 2.67, "highest_NQR_line_MHz": 0.744}}}, "structure": {"cell": {"a": 5.61, "c": 26.34}, "sites": [["La", "3a", 0, 0, 0], ["Y", "6c", 0, 0, 0.1415], ["Al", "3b", 0, 0, 0.5], ["Al", "6c", 0, 0, 0.3357], ["Al", "18h", 0.1631, 0.8369, 0.2492]], "relaxed_in": "r²SCAN", "starting_structure": "a calculated one from the Alexandria database"}, "ground_state": {"method": "r²SCAN", "program": "dft", "energy_above_hull_meV_per_atom": 28, "magnetic_order": "none"}, "notes_on_the_results": {"notes": ["By Löwdin's projections, Al1's p orbital along the axis of Vzz holds 0.70 electrons, and the two across it 0.82 each on average; Al2's p orbital along the axis of Vzz holds 0.69 electrons, and the two across it 0.68 each on average; Al3's p orbital along the axis of Vzz holds 0.67 electrons, and the two across it 0.79 each on average. These counts move charge from anions to cations, so they compare only between sites with like neighbours, and to about 0.03 electron. In our tests an imbalance of under 0.2 electron followed the gradient poorly.", "At La and Y, a coarser mesh of k-points may change the gradient by up to a quarter, or by 0.04 × 10²¹ V/m² where it is small."]}, "run_times": {"this_property": ["r²SCAN single point with electric field gradients (12 atoms, 864 k-points): 7 s on 16 vCPUs (AMD EPYC).", "r²SCAN single point with electric field gradients (12 atoms, 392 k-points): 14 s on 4 vCPUs (AMD EPYC).", "r²SCAN single point (12 atoms, 392 k-points): 10 s on 4 vCPUs (AMD EPYC).", "Together these used 3.5 vCPU-minutes."]}}